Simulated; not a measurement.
{"formula": "AcRhSbO", "space_group": "P4/nmm", "property": "plasma frequency and Fermi velocity", "method": {"name": "r²SCAN", "program": "The DFT code and BoltzTraP2 26.3.1", "known_error": "In our tests on 28 metals, its plasma frequencies missed the measured ones by 13% in the median and were mostly too high, most of all in the magnets Fe and FeSn, at 1.7 and 2.6 times the measured."}, "notes": ["BoltzTraP2 interpolated the bands from 288 irreducible k-points. The sums over the Fermi surface are at 300 K, without spin–orbit coupling. The plasma frequency is Drude's, unscreened. All electrons are taken to have one mean free path λ, which isn't calculated. Correlations that make electrons heavier are left out.", "These are the figures of the magnetic order that is given, and can change much with that order."], "caution": "The crystal's structure or ground state is in some doubt; see the notes after the results.", "values": {"plasma_frequency_eV": 3.25, "rms_fermi_velocity_1e5_m_per_s": 5.18, "resistivity_times_mean_free_path_1e-16_ohm_m2": 24.6, "lowest_plasma_frequency_eV": 0.27, "highest_plasma_frequency_eV": 3.98, "resistivity_times_mean_free_path_along_best_axis_1e-16_ohm_m2": 16.4, "resistivity_times_mean_free_path_along_worst_axis_1e-16_ohm_m2": null, "spin_polarisation_of_current_percent": 26}, "structure": {"origin_choice": 2, "cell": {"a": 4.353, "c": 9.11}, "sites": [["Ac", "2c", 0.25, 0.25, 0.3664], ["Rh", "2a", 0.75, 0.25, 0], ["Sb", "2c", 0.25, 0.25, 0.8458], ["O", "2b", 0.75, 0.25, 0.5]], "relaxed_in": "r²SCAN", "starting_structure": "a calculated one from the Alexandria database"}, "ground_state": {"method": "r²SCAN", "program": "dft", "energy_above_hull_meV_per_atom": 0, "magnetic_order": "ferromagnetic", "kind_of_order_is_decided_in_this_method": false}, "notes_on_the_results": {"notes": ["The plasma frequency is 3.98 eV in the ab plane and 0.27 along c, with a root mean square of 3.25.", "The resistivity times λ is 16.4 × 10⁻¹⁶ Ω m² in the ab plane and 3400 along c, with a harmonic mean of 24.6. A product of over 999 isn't given as a value, since it is only rough, and the k-mesh's noise can make it far too low.", "The mean plasma frequency is 2.58 eV for the majority spin and 1.98 eV for the minority spin, which add in squares. In these sums the two spins have 0.20 and 0.13 states per eV and atom, with root-mean-square velocities of 5.28 and 5.02 × 10⁵ m/s. With one relaxation time, the current's spin polarisation is 26%, in favour of the majority spin.", "The remaining notes are on the crystal's structure and ground state.", "The magnetic order is undecided, since the lowest states are too close to rank with confidence. DFT often gives a metal weak moments that the real one lacks, so this one's may not be real."]}, "run_times": {"this_property": ["r²SCAN single point with band energies, 5 runs (8 atoms, 512 k-points, spin-polarised): from 26 s (bands at 56 k-points) to 58 s (bands at 320 k-points) on 16 vCPUs (Intel Xeon), summing to 3.7 min.", "BoltzTraP2, band interpolation and Boltzmann transport, 3 runs (8 atoms, 8 bands): from 4 s (126 irreducible k-points) to 5 s (56 irreducible k-points) on 4 vCPUs (AMD EPYC), summing to 13 s.", "Together these used 60 vCPU-minutes."]}}